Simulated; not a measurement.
{"formula": "Nb14RuIr", "space_group": "Cmmm", "property": "relaxed structure and formation energy", "method": {"name": "r²SCAN", "program": "dft", "known_error": "On alloys and other crystals with few anions or none in our tests, it missed measured formation enthalpies by 0.05 eV per atom and volumes by 1.5% on average. Its competing phases and elements may have used any of our builds. Put on one zero, their energies agreed within 0.13 meV per atom in nine of ten, but about one magnetic run in fifty ended in another state."}, "notes": ["A learned potential took the relaxation's first steps, and DFT finished it. No distortion of lower symmetry was looked for, except any that an order of spins or orbitals brings, so the crystal may be unstable against one.", "The values with spin–orbit coupling rest on a further run, with no atom moved. All the others leave it out.", "The hull is built from a list of measured and predicted phases of these elements, in the same method. Most of those were relaxed by a learned potential and then loosely by DFT, which in a few left the potential's cell as it was.", "In our tests the cohesive energies of 22 transition metals missed by 0.4 eV per atom on average, and a compound carries its elements' errors in proportion.", "The states at the Fermi level are averaged over about 0.1 eV.", "A label such as Nb1 counts that element's sites, in the structure's order.", "The formation energy is relative to bcc Nb, hcp Ru and fcc Ir.", "Our list of phases has no other structure of this formula, so none was compared."], "values": {"formation_energy_eV_per_atom": -0.174, "energy_above_hull_meV_per_atom": 22, "cohesive_energy_eV_per_atom": 6.64, "band_gap_eV": 0.0, "states_at_fermi_level_per_eV_per_atom": 0.84, "unenhanced_sommerfeld_coefficient_mJ_per_K2_per_mol_of_atoms": 1.99, "density_g_per_cm3": 9.52, "volume_Å3_per_atom": 17.38, "magnetic_order": "none", "formation_energy_with_spin_orbit_eV_per_atom": -0.176, "band_gap_with_spin_orbit_eV": 0.0, "states_at_fermi_level_with_spin_orbit_per_eV_per_atom": 0.84, "dimensions_of_bonding": 3, "is_polar": false, "nearest_neighbours_Å": {"Nb–Ru": 2.74, "Nb–Ir": 2.76, "Nb–Nb": 2.78}, "neighbours": {"Nb1, Nb2 and Nb3": "14 Nb (8 at 2.84 to 2.89 and 6 at 3.25 to 3.33 Å)", "Nb4": "10 Nb (4 at 2.78, 4 at 3.21 and 2 at 3.25 Å), 2 Ir at 2.84 Å and 2 Ru at 2.84 Å", "Nb5": "12 Nb (8 at 2.78 to 2.85 and 4 at 3.25 to 3.30 Å), 1 Ir at 3.24 Å and 1 Ru at 3.24 Å", "Nb6": "1 Ru at 2.74 Å, 1 Ir at 2.76 Å and 12 Nb at 2.83 to 3.33 Å", "Ru": "12 Nb (4 at 2.74, 4 at 2.84 and 4 at 3.24 Å) and 2 Ir at 3.25 Å", "Ir": "12 Nb (4 at 2.76, 4 at 2.84 and 4 at 3.24 Å) and 2 Ru at 3.25 Å"}, "lowest_mixture_of_other_formulas": [{"formula": "Nb8Ru", "space_group": "I4/mmm", "share_of_atoms": 0.562, "formation_energy_eV_per_atom": -0.13, "structure_is_from": "OQMD"}, {"formula": "Nb15Ir", "space_group": "Pm-3m", "share_of_atoms": 0.25, "formation_energy_eV_per_atom": -0.126, "structure_is_from": "our own calculations"}, {"formula": "Nb3Ir", "space_group": "Pm-3n", "share_of_atoms": 0.188, "formation_energy_eV_per_atom": -0.487, "structure_is_from": "the Materials Project"}], "energy_above_that_mixture_meV_per_atom": 22}, "structure": {"cell": {"a": 6.504, "b": 9.295, "c": 9.198}, "sites": [["Nb", "2a", 0, 0, 0], ["Nb", "2b", 0.5, 0, 0], ["Nb", "4e", 0.25, 0.25, 0], ["Nb", "4f", 0.25, 0.25, 0.5], ["Nb", "8n", 0, 0.2494, 0.2547], ["Nb", "8o", 0.2521, 0, 0.2588], ["Ru", "2c", 0.5, 0, 0.5], ["Ir", "2d", 0, 0, 0.5]], "relaxed_in": "r²SCAN", "before_relaxation": {"source": "a calculated one from the Alexandria database", "space_group": "Cmmm", "cell": {"a": 6.547, "b": 9.34, "c": 9.232}, "sites": [["Nb", "2a", 0, 0, 0], ["Nb", "2b", 0.5, 0, 0], ["Nb", "4e", 0.25, 0.25, 0], ["Nb", "4f", 0.25, 0.25, 0.5], ["Nb", "8n", 0, 0.2495, 0.2544], ["Nb", "8o", 0.252, 0, 0.2582], ["Ru", "2c", 0.5, 0, 0.5], ["Ir", "2d", 0, 0, 0.5]]}}, "notes_on_the_results": {"notes": ["No lower state came from starting with parallel or opposed spins."]}, "run_times": {"relaxation_and_ground_state": ["The learned potential PET-MAD, first guess at the structure, which DFT may not use (16 atoms): 18 s on 4 vCPUs (AMD EPYC).", "r²SCAN single point, 4 runs (16 atoms): from 19 s (144 k-points, light settings) to 21 s (128 k-points, light settings) on 4 vCPUs (AMD EPYC), summing to 81 s.", "r²SCAN single point, 9 runs: from 8 s (16 atoms, 144 k-points, spin-polarised, light settings) to 45 s (32 atoms, 64 k-points, spin-polarised, light settings) on 16 vCPUs, summing to 3.2 min.", "r²SCAN relaxation, 2 runs (16 atoms): 11 s (144 k-points, 6 steps) and 48 s (800 k-points, 5 steps) on 16 vCPUs (AMD EPYC).", "r²SCAN single point with band energies (16 atoms, 180 k-points, bands at 153 k-points): 19 s on 16 vCPUs (AMD EPYC).", "r²SCAN single point with density of states (16 atoms, 108 k-points, 864-point k-mesh for the density of states): 14 s on 16 vCPUs (AMD EPYC).", "r²SCAN+SOC single point with density of states (16 atoms, 108 k-points, 864-point k-mesh for the density of states): 55 s on 16 vCPUs (AMD EPYC).", "Together these used 97 vCPU-minutes."]}}